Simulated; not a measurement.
{"formula": "HfTiNi4", "space_group": "F-43m", "property": "relaxed structure and formation energy", "method": {"name": "r²SCAN", "program": "dft", "known_error": "On alloys and other crystals with few anions or none in our tests, it missed measured formation enthalpies by 0.05 eV per atom and volumes by 1.5% on average. Its competing phases and elements may have used any of our builds. Put on one zero, their energies agreed within 0.13 meV per atom in nine of ten, but about one magnetic run in fifty ended in another state."}, "notes": ["A learned potential took the relaxation's first steps, and DFT finished it. No distortion of lower symmetry was looked for, except any that an order of spins or orbitals brings, so the crystal may be unstable against one.", "The values with spin–orbit coupling rest on a further run, with no atom moved. All the others leave it out.", "The hull is built from a list of measured and predicted phases of these elements, in the same method. Most of those were relaxed by a learned potential and then loosely by DFT, which in a few left the potential's cell as it was.", "In our tests the cohesive energies of 22 transition metals missed by 0.4 eV per atom on average, and a compound carries its elements' errors in proportion.", "The states at the Fermi level are averaged over about 0.1 eV.", "The formation energy is relative to hcp Hf, ω-Ti (lower in r²SCAN than its usual form) and ferromagnetic fcc Ni.", "Our list of phases has no other structure of this formula, so none was compared."], "values": {"formation_energy_eV_per_atom": -0.403, "energy_above_hull_meV_per_atom": 74, "cohesive_energy_eV_per_atom": 5.35, "band_gap_eV": 0.0, "states_at_fermi_level_per_eV_per_atom": 0.83, "unenhanced_sommerfeld_coefficient_mJ_per_K2_per_mol_of_atoms": 1.95, "density_g_per_cm3": 9.93, "volume_Å3_per_atom": 12.86, "magnetic_order": "none", "formation_energy_with_spin_orbit_eV_per_atom": -0.406, "band_gap_with_spin_orbit_eV": 0.0, "states_at_fermi_level_with_spin_orbit_per_eV_per_atom": 0.8, "dimensions_of_bonding": 3, "is_polar": false, "nearest_neighbours_Å": {"Ni–Ni": 2.38, "Hf–Ni": 2.8, "Ti–Ni": 2.8}, "neighbours": {"Hf": "12 Ni at 2.80 Å and 4 Ti at 2.93 Å", "Ti": "12 Ni at 2.80 Å and 4 Hf at 2.93 Å", "Ni": "6 Ni (3 at 2.38 and 3 at 2.40 Å), 3 Ti at 2.80 Å and 3 Hf at 2.80 Å [icosahedron]"}, "lowest_mixture_of_other_formulas": [{"formula": "TiNi3", "space_group": "P6_3/mmc", "share_of_atoms": 0.667, "formation_energy_eV_per_atom": -0.465, "structure_is_from": "the Materials Project"}, {"formula": "HfNi", "space_group": "Cmcm", "share_of_atoms": 0.333, "formation_energy_eV_per_atom": -0.5, "structure_is_from": "the Materials Project"}], "energy_above_that_mixture_meV_per_atom": 74}, "structure": {"cell": {"a": 6.757}, "sites": [["Hf", "4a", 0, 0, 0], ["Ti", "4c", 0.25, 0.25, 0.25], ["Ni", "16e", 0.6245, 0.6245, 0.6245]], "relaxed_in": "r²SCAN", "before_relaxation": {"source": "a calculated one from the Alexandria database", "space_group": "F-43m", "cell": {"a": 6.817}, "sites": [["Hf", "4a", 0, 0, 0], ["Ti", "4c", 0.25, 0.25, 0.25], ["Ni", "16e", 0.6246, 0.6246, 0.6246]]}}, "notes_on_the_results": {"notes": ["No lower state came from starting with parallel or opposed spins."]}, "run_times": {"relaxation_and_ground_state": ["The learned potential PET-OMat, first guess at the structure, which DFT may not use (6 atoms): 12 s on 4 vCPUs (Intel Xeon).", "r²SCAN single point, 9 runs: from 6 s (6 atoms, 432 k-points, light settings) to 34 s (12 atoms, 216 k-points, spin-polarised, light settings) on 4 vCPUs (AMD EPYC), summing to 2.1 min.", "r²SCAN relaxation (6 atoms, 8×8×8 k-mesh, 4 steps): 10 s on 4 vCPUs (AMD EPYC).", "r²SCAN single point with band energies (6 atoms, 8×8×8 k-mesh, bands at 108 k-points): 8 s on 4 vCPUs (AMD EPYC).", "r²SCAN single point with density of states (6 atoms, 6×6×6 k-mesh, 12×12×12 k-mesh for the density of states): 12 s on 4 vCPUs (AMD EPYC).", "r²SCAN+SOC single point with density of states (6 atoms, 6×6×6 k-mesh, 12×12×12 k-mesh for the density of states): 11 s on 16 vCPUs (AMD EPYC).", "Together these used 14 vCPU-minutes."]}}